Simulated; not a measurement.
{"formula": "Ba2CaAg6", "space_group": "P6/mmm", "property": "plasma frequency and Fermi velocity", "method": {"name": "r²SCAN", "program": "The DFT code and BoltzTraP2 26.3.1", "known_error": "In our tests on 28 metals, its plasma frequencies missed the measured ones by 13% in the median and were mostly too high, most of all in the magnets Fe and FeSn, at 1.7 and 2.6 times the measured."}, "notes": ["BoltzTraP2 interpolated the bands from 192 irreducible k-points. The sums over the Fermi surface are at 300 K, without spin–orbit coupling. The plasma frequency is Drude's, unscreened. All electrons are taken to have one mean free path λ, which isn't calculated. Correlations that make electrons heavier are left out."], "structure": {"cell": {"a": 8.329, "c": 4.156}, "sites": [["Ba", "2c", "1/3", "2/3", 0], ["Ca", "1a", 0, 0, 0], ["Ag", "6k", 0.3285, 0, 0.5]], "relaxed_in": "r²SCAN", "starting_structure": "a calculated one from the Alexandria database"}, "values": {"plasma_frequency_eV": 3.92, "rms_fermi_velocity_1e5_m_per_s": 6.79, "resistivity_times_mean_free_path_1e-16_ohm_m2": 23.2, "lowest_plasma_frequency_eV": 3.16, "highest_plasma_frequency_eV": 4.24, "resistivity_times_mean_free_path_along_best_axis_1e-16_ohm_m2": 20.5, "resistivity_times_mean_free_path_along_worst_axis_1e-16_ohm_m2": 31.5}, "ground_state": {"method": "r²SCAN", "program": "dft", "energy_above_hull_meV_per_atom": 41, "magnetic_order": "none"}, "notes_on_the_results": {"notes": ["The plasma frequency is 4.24 eV in the ab plane and 3.16 along c, with a root mean square of 3.92. On their own k-mesh, these sums have 0.35 states per eV and atom at the Fermi level.", "The resistivity times λ is 20.5 × 10⁻¹⁶ Ω m² in the ab plane and 31.5 along c, with a harmonic mean of 23.2."]}, "run_times": {"this_property": ["r²SCAN single point with band energies (9 atoms, 250 k-points, bands at 42 k-points): 19 s on 4 vCPUs (AMD EPYC).", "r²SCAN single point with band energies, 4 runs (9 atoms, 250 k-points): from 8 s (bands at 192 k-points) to 16 s (bands at 320 k-points) on 16 vCPUs (AMD EPYC), summing to 52 s.", "BoltzTraP2, band interpolation and Boltzmann transport, 3 runs (9 atoms): from 7 s (5 bands, 42 irreducible k-points) to 10 s (6 bands, 192 irreducible k-points) on 4 vCPUs (AMD EPYC), summing to 25 s.", "Together these used 17 vCPU-minutes."]}}